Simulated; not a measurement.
{"material": "amorphous SiO₂/largely crystalline HfO₂ with an oxide layer of 75% Ti and 25% Sr", "family": "dipole layers between amorphous silica and largely crystalline hafnia", "design": {"dopant": "Ti", "codopant": "Sr", "share": 25}, "added_cations_1e14_per_cm2": {"Sr": 1.81, "Ti": 5.44}, "method": "Learned potentials made this structure. NEP89 quenched the two films, and PET-MAD relaxed them, and then, with every mass set to 25 u, melted the middle of the stack at 5000 K, held it at 3200 K for 4.5 ps, cooled it to 1400 K in 9 ps and then to 100 K, and relaxed it. r²SCAN at 500 eV (PAW, Γ point, dipole correction) then relaxed it for up to 12 steps, towards 0.12 eV/Å. Atoms tagged 0 stayed where the potentials put them, and those tagged 2 moved as one body. The undoped stacks' and crystalline oxides' values were calculated beforehand in the DFT code, with the same PAW files. A threshold shift is the vacuum step of a blank, which is the same stack with a layer of HfO₂, less this stack's.", "check_against_measurements": "This method missed its check: for six elements, differences between mean shifts were 0.32 V off, where 0.25 was allowed and predicting no change gives 0.44. That supports a large change's direction, and not its size. The other quantities are unchecked. Measured with Sr alone, in other stacks: the most negative of five caps of unknown dose (Kirsch et al., Applied Physics Letters, 2008), whose shifts were 0.25 to 0.6 V in size (Sivasubramani et al., VLSI Symposium 2007). Measured with Ti alone, in other stacks: about +0.25 V for 1 nm of its oxide (Maeng et al., Applied Physics Letters 96, 082905, 2010).", "limits": "There is no silicon channel, gate metal or fixed charge, and the layer was put at the interface by hand. The potentials have no explicit long-range electrostatics. PET-MAD's energies favour large dipoles more than r²SCAN's do, so it probably exaggerates differences between layers. The slab's free faces can set its gap. The melt's height is fixed by an assumed volume for each oxide, which the added thickness mostly repeats.", "note": "This is one small glass. Its step scatters from glass to glass by 0.6 to 1.2 V, depending on the layer, so only the mean of many is a prediction. A state's shares are as the DFT code divides it among the atoms, and another division would give other shares.", "zero_of_the_shifts": "The blank only adds HfO₂ to HfO₂, which should shift nothing, yet its vacuum step lies 0.26 ± 0.05 V from that of the stack with no layer, for an unknown cause. So the zero of these shifts is unsure by about that much, and those from the blank were mostly more negative than the measured ones.", "threshold_shift_of_all_cells_V": {"mean": -0.443, "standard_error": 0.079, "cells": 128, "mean_from_the_stack_with_no_layer": -0.178}, "r2SCAN": {"vacuum_step_hafnia_less_silica_eV": -0.475, "slab_gap_eV": 2.874, "highest_filled_state_shares": {"O": 0.94, "Si": 0.0, "Hf": 0.04, "Sr": 0.0, "Ti": 0.02}, "lowest_empty_state_shares": {"O": 0.24, "Si": 0.01, "Hf": 0.02, "Sr": 0.0, "Ti": 0.74}, "threshold_shift_V": -0.441, "largest_force_left_eV_per_angstrom": 0.078, "dopants": {"Sr": {"effective_coordination_number": 5.39, "oxygen_bond_angstrom": 2.503, "share_of_its_oxygens_on_Si": 0.6, "share_of_its_oxygens_on_Hf": 0.5}, "Ti": {"effective_coordination_number": 4.6, "oxygen_bond_angstrom": 1.894, "share_of_its_oxygens_on_Si": 0.35, "share_of_its_oxygens_on_Hf": 0.48}}, "Si_O_Si_bridges": 42, "oxygens_on_one_Si": 12, "O_O_bonds": 0}, "structure_from_the_learned_potentials": {"cell_angstrom": [10.5, 10.5, 30.0], "elements": "O O O O O O O O O O Si O O Si O Si O Si Si Si O O Si O Si Si O O O O O O O O O Si Si Si Si O O O O Si Si Si Si O O O O O O Si O Si Si Si O Si Si O O O Si O O O O O O O O O Hf O O Hf O O O O Hf Hf O Hf Hf O O O O O O O Hf Hf Hf O O O Hf O O O O Hf O O O O O Hf Hf O O O O Hf O O O Hf Hf O O Hf Hf O O O Hf O Hf O O Hf Hf O Hf O Hf O O O Sr O Ti O Ti Ti O Ti O Ti O O Sr O O O O O Ti O O O", "tags": "1111110101100110011011001100011111101000000011001010110101000101010000002122121222221111211211111221122111122212122222112121221122222111112122111111111111111111111111", "positions_angstrom": [[1.865, 4.902, 12.472], [3.624, 7.136, 13.457], [9.529, 9.794, 11.272], [1.265, 0.6, 10.614], [10.003, 5.272, 11.416], [9.933, 7.296, 17.483], [4.453, 9.65, 7.257], [0.846, 1.056, 14.696], [8.537, 1.467, 6.808], [8.428, 7.303, 10.786], [3.345, 4.392, 11.868], [7.376, 3.233, 5.495], [0.946, 4.693, 7.497], [5.247, 3.171, 14.114], [5.377, 0.356, 11.182], [6.876, 3.673, 9.419], [5.668, 2.308, 7.02], [4.707, 0.376, 12.731], [1.586, 2.202, 10.823], [7.638, 4.477, 6.536], [7.548, 4.72, 10.473], [6.989, 2.109, 9.906], [7.037, 1.801, 6.28], [3.736, 7.984, 9.316], [9.959, 1.207, 15.561], [10.429, 10.3, 10.033], [4.227, 7.091, 6.909], [0.634, 2.072, 7.089], [2.06, 8.692, 7.39], [8.213, 6.022, 14.887], [4.478, 4.196, 13.022], [3.806, 5.498, 10.712], [6.743, 3.789, 14.38], [0.428, 2.772, 11.813], [10.041, 4.399, 13.775], [10.15, 5.696, 7.521], [8.771, 8.486, 11.87], [1.544, 3.213, 7.826], [5.978, 0.838, 9.667], [6.539, 0.26, 5.903], [0.088, 8.867, 9.223], [5.784, 6.479, 8.886], [7.687, 3.846, 8.034], [4.573, 2.698, 8.146], [4.975, 7.808, 12.947], [4.645, 6.809, 10.073], [0.469, 8.68, 7.641], [9.09, 5.178, 6.396], [5.293, 7.523, 11.363], [5.279, 3.87, 9.061], [3.091, 0.45, 13.353], [10.352, 9.984, 6.865], [3.009, 2.835, 11.383], [2.279, 0.287, 14.802], [9.738, 0.863, 8.995], [0.318, 4.279, 12.387], [5.798, 6.813, 7.278], [8.82, 5.769, 10.442], [4.536, 1.378, 9.102], [9.944, 0.983, 7.395], [3.575, 8.362, 7.727], [7.486, 8.928, 12.717], [6.461, 5.6, 6.449], [4.402, 3.273, 15.496], [6.073, 9.755, 7.12], [5.361, 1.665, 13.482], [9.519, 5.755, 9.014], [6.605, 8.215, 6.968], [3.15, 3.108, 7.485], [6.627, 10.364, 8.536], [1.504, 2.949, 9.414], [10.481, 7.232, 7.124], [4.721, 1.336, 22.687], [2.934, 4.815, 17.324], [1.219, 8.057, 24.077], [1.216, 9.311, 22.494], [1.003, 9.972, 18.403], [6.468, 5.473, 22.977], [6.528, 5.228, 20.878], [1.221, 6.586, 22.689], [6.467, 4.098, 24.447], [8.215, 9.313, 22.494], [9.968, 5.474, 22.977], [4.721, 2.806, 24.079], [4.832, 5.109, 19.014], [1.411, 3.748, 20.335], [10.445, 1.256, 18.776], [1.472, 7.576, 19.295], [8.218, 6.589, 22.687], [0.919, 5.121, 18.658], [4.443, 7.512, 19.601], [1.222, 4.06, 22.497], [6.517, 6.25, 17.185], [6.475, 0.048, 20.844], [10.073, 6.546, 19.404], [1.135, 9.271, 20.385], [1.333, 8.293, 17.025], [2.97, 1.658, 24.504], [2.968, 4.099, 24.455], [4.653, 10.077, 18.565], [8.112, 9.416, 20.277], [9.964, 1.659, 24.504], [2.97, 6.91, 24.505], [6.704, 2.78, 20.04], [7.854, 8.223, 15.895], [3.062, 6.217, 18.894], [6.648, 0.323, 16.582], [6.468, 9.35, 24.452], [8.219, 1.341, 22.678], [4.719, 6.588, 22.685], [10.136, 0.138, 20.755], [9.966, 0.223, 22.978], [4.873, 3.555, 20.259], [6.467, 6.907, 24.504], [9.968, 6.909, 24.503], [4.725, 9.312, 22.492], [4.716, 4.061, 22.496], [2.968, 0.224, 22.977], [2.688, 5.353, 20.732], [9.934, 2.813, 20.007], [1.218, 1.336, 22.694], [4.866, 9.328, 20.384], [4.72, 8.057, 24.077], [9.767, 8.14, 20.518], [2.969, 9.35, 24.446], [8.219, 2.807, 24.073], [4.855, 0.864, 17.221], [1.861, 9.254, 15.273], [8.219, 4.065, 22.491], [6.473, 1.656, 24.502], [8.218, 8.058, 24.078], [9.967, 4.101, 24.448], [6.471, 0.221, 22.976], [2.951, 10.053, 20.826], [10.034, 5.198, 20.917], [8.226, 3.965, 20.399], [6.33, 6.589, 19.305], [9.291, 4.655, 16.517], [1.219, 2.809, 24.081], [4.42, 2.5, 18.197], [2.97, 5.471, 22.982], [9.964, 9.35, 24.449], [6.616, 8.032, 20.691], [1.677, 2.531, 18.491], [4.507, 5.948, 15.588], [3.085, 2.764, 20.68], [7.989, 9.779, 17.104], [1.424, 3.497, 15.879], [7.809, 7.713, 14.16], [0.73, 4.912, 16.685], [8.63, 0.184, 18.641], [8.57, 3.997, 14.824], [8.928, 2.202, 14.797], [2.856, 3.042, 17.03], [9.54, 7.74, 13.111], [3.07, 7.5, 17.252], [1.33, 7.279, 13.594], [1.145, 6.436, 15.814], [6.087, 7.089, 13.911], [10.095, 1.9, 17.005], [5.013, 9.4, 13.289], [7.58, 8.401, 18.463], [8.234, 6.458, 16.74], [3.158, 0.925, 16.074], [8.277, 5.592, 18.987], [9.412, 10.214, 15.932]]}, "structure_after_r2SCAN": {"cell_angstrom": [10.5, 10.5, 30.0], "elements": "O O O O O O O O O O Si O O Si O Si O Si Si Si O O Si O Si Si O O O O O O O O O Si Si Si Si O O O O Si Si Si Si O O O O O O Si O Si Si Si O Si Si O O O Si O O O O O O O O O Hf O O Hf O O O O Hf Hf O Hf Hf O O O O O O O Hf Hf Hf O O O Hf O O O O Hf O O O O O Hf Hf O O O O Hf O O O Hf Hf O O Hf Hf O O O Hf O Hf O O Hf Hf O Hf O Hf O O O Sr O Ti O Ti Ti O Ti O Ti O O Sr O O O O O Ti O O O", "tags": "1111110101100110011011001100011111101000000011001010110101000101010000002122121222221111211211111221122111122212122222112121221122222111112122111111111111111111111111", "positions_angstrom": [[2.023, 4.879, 12.338], [3.852, 7.07, 13.395], [9.609, 9.851, 11.261], [1.372, 0.57, 10.524], [10.042, 5.152, 11.389], [10.33, 7.317, 17.26], [4.453, 9.65, 7.257], [1.147, 1.064, 14.491], [8.537, 1.467, 6.808], [8.52, 7.28, 10.786], [3.503, 4.347, 11.774], [7.376, 3.233, 5.495], [0.946, 4.693, 7.497], [5.544, 3.134, 13.933], [5.468, 0.25, 11.119], [6.876, 3.673, 9.419], [5.668, 2.308, 7.02], [4.916, 0.322, 12.676], [1.708, 2.163, 10.789], [7.638, 4.477, 6.536], [7.556, 4.722, 10.469], [6.98, 2.114, 9.905], [7.037, 1.801, 6.28], [3.736, 7.984, 9.316], [10.266, 1.202, 15.352], [10.487, 10.322, 10.007], [4.227, 7.091, 6.909], [0.634, 2.072, 7.089], [2.06, 8.692, 7.39], [8.505, 5.974, 14.758], [4.69, 4.12, 12.864], [3.904, 5.514, 10.672], [7.026, 3.785, 14.161], [0.584, 2.711, 11.822], [10.361, 4.41, 13.776], [10.15, 5.696, 7.521], [8.912, 8.498, 11.815], [1.544, 3.213, 7.826], [5.978, 0.838, 9.667], [6.539, 0.26, 5.903], [0.088, 8.867, 9.223], [5.784, 6.479, 8.886], [7.687, 3.846, 8.034], [4.573, 2.698, 8.146], [5.181, 7.791, 12.901], [4.69, 6.842, 10.065], [0.469, 8.68, 7.641], [9.09, 5.178, 6.396], [5.406, 7.584, 11.293], [5.279, 3.87, 9.061], [3.313, 0.453, 13.164], [10.352, 9.984, 6.865], [3.152, 2.803, 11.266], [2.556, 0.276, 14.633], [9.738, 0.863, 8.995], [0.489, 4.241, 12.329], [5.798, 6.813, 7.278], [8.86, 5.732, 10.456], [4.536, 1.378, 9.102], [9.944, 0.983, 7.395], [3.575, 8.362, 7.727], [7.645, 8.92, 12.682], [6.461, 5.6, 6.449], [4.75, 3.214, 15.334], [6.073, 9.755, 7.12], [5.641, 1.611, 13.351], [9.519, 5.755, 9.014], [6.605, 8.215, 6.968], [3.15, 3.108, 7.485], [6.627, 10.364, 8.536], [1.504, 2.949, 9.414], [10.481, 7.232, 7.124], [5.209, 1.312, 22.422], [3.35, 4.764, 17.131], [1.707, 8.033, 23.812], [1.704, 9.287, 22.229], [1.447, 9.956, 18.15], [6.956, 5.448, 22.711], [7.0, 5.189, 20.624], [1.709, 6.561, 22.424], [6.955, 4.074, 24.182], [8.703, 9.289, 22.229], [10.456, 5.45, 22.712], [5.209, 2.781, 23.813], [5.272, 5.086, 18.784], [1.862, 3.729, 20.087], [10.872, 1.225, 18.541], [1.918, 7.558, 19.041], [8.706, 6.564, 22.422], [1.329, 5.098, 18.399], [4.892, 7.508, 19.338], [1.71, 4.036, 22.232], [6.895, 6.216, 17.003], [6.949, 0.029, 20.574], [10.526, 6.538, 19.169], [1.61, 9.261, 20.126], [1.735, 8.253, 16.819], [3.458, 1.634, 24.239], [3.456, 4.075, 24.19], [5.113, 10.041, 18.286], [8.571, 9.373, 20.042], [10.452, 1.635, 24.239], [3.459, 6.885, 24.24], [7.191, 2.758, 19.761], [8.174, 8.194, 15.738], [3.515, 6.206, 18.654], [7.071, 0.347, 16.362], [6.956, 9.325, 24.187], [8.707, 1.317, 22.413], [5.207, 6.564, 22.42], [10.635, 0.135, 20.499], [10.454, 0.199, 22.712], [5.35, 3.514, 19.992], [6.955, 6.883, 24.238], [10.457, 6.885, 24.238], [5.213, 9.288, 22.227], [5.204, 4.036, 22.231], [3.456, 0.199, 22.712], [3.116, 5.353, 20.472], [10.386, 2.792, 19.77], [1.706, 1.312, 22.429], [5.333, 9.319, 20.122], [5.208, 8.033, 23.811], [10.246, 8.135, 20.279], [3.457, 9.326, 24.18], [8.707, 2.783, 23.808], [5.253, 0.829, 16.945], [2.154, 9.239, 15.068], [8.707, 4.041, 22.226], [6.961, 1.632, 24.236], [8.706, 8.034, 23.813], [10.455, 4.077, 24.183], [6.959, 0.196, 22.711], [3.43, 10.04, 20.562], [10.502, 5.182, 20.656], [8.694, 3.943, 20.136], [6.76, 6.569, 19.102], [9.634, 4.607, 16.373], [1.707, 2.785, 23.816], [4.861, 2.451, 17.956], [3.458, 5.447, 22.716], [10.452, 9.326, 24.184], [7.062, 8.008, 20.48], [2.091, 2.49, 18.258], [4.844, 5.883, 15.43], [3.549, 2.767, 20.412], [8.377, 9.761, 16.898], [1.855, 3.457, 15.643], [8.05, 7.646, 14.05], [1.114, 4.848, 16.45], [9.074, 0.138, 18.418], [8.845, 3.964, 14.734], [9.194, 2.172, 14.612], [3.272, 3.006, 16.83], [9.753, 7.751, 12.998], [3.487, 7.466, 16.992], [1.568, 7.296, 13.409], [1.521, 6.387, 15.612], [6.323, 7.026, 13.783], [10.461, 1.9, 16.786], [5.208, 9.37, 13.31], [8.006, 8.353, 18.253], [8.618, 6.428, 16.617], [3.496, 0.873, 15.86], [8.728, 5.6, 18.733], [9.756, 10.196, 15.705]]}, "run_times": ["melt and quench of 2 cells with the learned potential PET-MAD, 64 runs (166 atoms): 2,059 to 6,243 s each on 4 vCPUs (AMD EPYC, Intel Xeon).", "r²SCAN relaxation, 128 runs (166 atoms): 95 to 902 s each on 16 vCPUs (AMD EPYC, Intel Xeon).", "HSE06 single point, 4 runs (166 atoms): 474 to 616 s each on 16 vCPUs (AMD EPYC)."]}